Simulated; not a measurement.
{"formula": "LaRu4P3", "space_group": "P4/mmm", "property": "plasma frequency and Fermi velocity", "method": {"name": "r²SCAN", "program": "The DFT code and BoltzTraP2 26.3.1", "known_error": "In our tests on 28 metals, its plasma frequencies missed the measured ones by 13% in the median and were mostly too high, most of all in the magnets Fe and FeSn, at 1.7 and 2.6 times the measured."}, "notes": ["BoltzTraP2 interpolated the bands from 369 irreducible k-points. The sums over the Fermi surface are at 300 K, without spin–orbit coupling. The plasma frequency is Drude's, unscreened. All electrons are taken to have one mean free path λ, which isn't calculated. Correlations that make electrons heavier are left out."], "structure": {"cell": {"a": 4.007, "c": 8.052}, "sites": [["La", "1a", 0, 0, 0], ["Ru", "4i", 0, 0.5, 0.3283], ["P", "1b", 0, 0, 0.5], ["P", "2h", 0.5, 0.5, 0.1933]], "relaxed_in": "r²SCAN", "starting_structure": "a calculated one from the Alexandria database"}, "values": {"plasma_frequency_eV": 4.19, "rms_fermi_velocity_1e5_m_per_s": 4.21, "resistivity_times_mean_free_path_1e-16_ohm_m2": 13.5, "lowest_plasma_frequency_eV": 3.78, "highest_plasma_frequency_eV": 4.38, "resistivity_times_mean_free_path_along_best_axis_1e-16_ohm_m2": 12.6, "resistivity_times_mean_free_path_along_worst_axis_1e-16_ohm_m2": 15.6}, "ground_state": {"method": "r²SCAN", "program": "dft", "energy_above_hull_meV_per_atom": 39, "magnetic_order": "none"}, "notes_on_the_results": {"notes": ["The plasma frequency is 4.38 eV in the ab plane and 3.78 along c, with a root mean square of 4.19. On their own k-mesh, these sums have 0.61 states per eV and atom at the Fermi level.", "The resistivity times λ is 12.6 × 10⁻¹⁶ Ω m² in the ab plane and 15.6 along c, with a harmonic mean of 13.5."]}, "run_times": {"this_property": ["r²SCAN single point with band energies, 2 runs (8 atoms, 384 k-points): 13 s (bands at 65 k-points) and 14 s (bands at 160 k-points) on 4 vCPUs (AMD EPYC).", "r²SCAN single point with band energies, 3 runs (8 atoms, 384 k-points): from 9 s (bands at 369 k-points) to 11 s (bands at 320 k-points) on 16 vCPUs (AMD EPYC), summing to 30 s.", "BoltzTraP2, band interpolation and Boltzmann transport, 3 runs (8 atoms, 9 bands): from 6 s (65 irreducible k-points) to 10 s (369 irreducible k-points) on 4 vCPUs (AMD EPYC), summing to 24 s.", "Together these used 11 vCPU-minutes."]}}